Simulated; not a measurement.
{"formula": "Nb3Rh4Pd", "space_group": "Pmma", "property": "optical response and colour of a metal", "method": {"name": "r²SCAN", "program": "dft", "known_error": "In our tests on 21 metals, its reflectance near 633 nm missed the measured one by 4 percentage points in the median, but by 19 to 28 in copper, TiN and AuAl₂, and in an earlier test by 38 in VN."}, "notes": ["The spectrum is that of independent particles, without local fields or spin–orbit coupling. The free electrons' damping isn't calculated, but taken as 0.1 eV. The transitions between bands are smeared by 0.1 eV, and their lifetimes, which would smooth peaks and dips, are left out.", "A reflectance is a flat surface's at normal incidence, and the colour is that of its mirror reflection in daylight. They and ε are means over polarisations. The film is free-standing and has that mean ε, and the sunlight is AM1.5G. The sphere is far smaller than the wavelength, and a value for a range is a mean over photon energy.", "The lowest plasmon is taken as the first energy at which ε₁ rises through zero with an ε₂ under 2, or under 5 if that zero is sharp. The strongest peak of energy loss can lie far higher. Over 8 eV ε₁ often grazes zero, so the plasmon can be many eV wide, and another zero could have counted. Its energy hasn't been tested against measurement."], "values": {"unscreened_plasma_energy_of_free_electrons_eV": 3.15, "least_unscreened_plasma_energy_over_polarisations_eV": 2.62, "polarisation_of_plasmon_and_onset": "along b", "lowest_plasmon_eV": 10.08, "interband_onset_eV": null, "reflectance_percent": {"450 nm": 60, "550 nm": 60, "633 nm": 62, "650 nm": 63}, "permittivity_at_633_nm": {"ε1": -0.14, "ε2": 33}, "interband_ε2": {"0.5 eV": 124, "0.75 eV": 86, "1 eV": 64, "1.25 eV": 49, "1.5 eV": 37, "2 eV": 32, "3 eV": 25, "5 eV": 11}, "plasmonic_quality_−ε1/ε2_at_633_nm": 0.0, "colour_CIELAB": {"L*": 82, "a*": 1, "b*": 0, "C*": 1}, "sunlight_absorbed_by_an_opaque_piece_percent": 35, "daylight_through_a_10_nm_film_percent": 13, "width_of_hyperbolic_range_eV": 0.0, "absorption_of_a_small_sphere_in_water_um2_per_um3": {"400 to 700 nm": 9.0, "700 to 1350 nm": 3.1}, "mean_interband_ε2_from_800_to_2500_nm": 68}, "structure": {"cell": {"a": 8.948, "b": 5.642, "c": 4.817}, "sites": [["Nb", "2a", 0, 0, 0], ["Nb", "2e", 0.25, 0, 0.3698], ["Nb", "2f", 0.25, 0.5, 0.3309], ["Rh", "4h", 0, 0.251, 0.5], ["Rh", "4k", 0.25, 0.2572, 0.8462], ["Pd", "2b", 0, 0.5, 0]], "relaxed_in": "r²SCAN", "starting_structure": "a calculated one from the Alexandria database"}, "ground_state": {"method": "r²SCAN", "program": "dft", "energy_above_hull_meV_per_atom": 49, "magnetic_order": "none"}, "notes_on_the_results": {"notes": ["The free electrons' plasma energy is 3.15 eV (3.3 along a, 3.4 along b and 2.6 along c). The plasmon is given for light polarised along b, where the crystal conducts best. That polarisation's ε₁ first rises through zero at 0.43 eV, but with an ε₂ of 155 that is too damped to count as a plasmon. The lowest zero that is sharp, or has little loss, is the plasmon at 10.08 eV.", "For light polarised along b, the ε₂ of the transitions between bands is already over 1 at 0.3 eV, the lowest energy that is looked at, so no onset is given. A clear window, in which it stays under 1 just above the plasmon, is looked for only where the plasmon lies under 5 eV.", "At 633 nm, by axis, ε is −4.9 + 30i along a, −5.2 + 31i along b and 9.7 + 37i along c. Depending on the polarisation, it reflects 63% along a, 64% along b and 60% along c, a contrast of 3 points by the unrounded values.", "The absorption of a small sphere of it in water has no strong, clear peak between 0.5 and 5 eV, but rises to 40 μm² per μm³ by 5 eV. The sphere's plasmon needs ε₁ near −3.5 and a small ε₂.", "From 0.71 eV to 2.62 eV, ε₁ is negative for one polarisation and positive for another, and that is the widest of several such stretches. But to count as hyperbolic it has to be larger in size than ε₂ in both, and no such range is 0.05 eV wide. Within that stretch it comes nearest at 1.48 eV, where ε is −9.7 + 39i along a, −13 + 40i along b and 11 + 35i along c."]}, "run_times": {"this_property": ["r²SCAN single point with independent-particle optics (16 atoms, 252 k-points, 126-point k-mesh for the optics, 280 bands, k·p interpolation between the k-points): 5.4 min on 4 vCPUs (Intel Xeon)."]}}